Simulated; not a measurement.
{"formula": "Mg3Ni4In", "space_group": "P4/mmm", "property": "relaxed structure and formation energy", "method": {"name": "r²SCAN", "program": "dft", "known_error": "On magnetic metals in our tests, it missed measured formation enthalpies by 0.08 eV per atom and volumes by 2% on average. Its competing phases and elements may have used any of our builds. Put on one zero, their energies agreed within 0.13 meV per atom in nine of ten, but about one magnetic run in fifty ended in another state."}, "notes": ["A learned potential took the relaxation's first steps, and DFT finished it. No distortion of lower symmetry was looked for, except any that an order of spins or orbitals brings, so the crystal may be unstable against one.", "The hull is built from a list of measured and predicted phases of these elements, in the same method. Most of those were relaxed by a learned potential and then loosely by DFT, which in a few left the potential's cell as it was.", "In our tests the cohesive energies of 22 transition metals missed by 0.4 eV per atom on average, and a compound carries its elements' errors in proportion.", "The states at the Fermi level are averaged over about 0.1 eV.", "A label such as Mg1 counts that element's sites, in the structure's order.", "The formation energy is relative to hcp Mg, ferromagnetic fcc Ni and tetragonal In.", "Our list of phases has no other structure of this formula, so none was compared."], "caution": "Some of these results are doubtful; see the notes after them.", "values": {"formation_energy_eV_per_atom": -0.134, "energy_above_hull_meV_per_atom": 46, "cohesive_energy_eV_per_atom": 3.4, "band_gap_eV": 0.0, "states_at_fermi_level_per_eV_per_atom": 0.49, "unenhanced_sommerfeld_coefficient_mJ_per_K2_per_mol_of_atoms": 1.16, "density_g_per_cm3": 6.24, "volume_Å3_per_atom": 14.07, "magnetic_order": "ferromagnetic", "kind_of_order_is_decided_in_this_method": false, "net_moment_μB_per_formula_unit": 1.14, "dimensions_of_bonding": 3, "is_polar": false, "nearest_neighbours_Å": {"Mg–Ni": 2.62, "Ni–In": 2.64}, "neighbours": {"Mg1": "8 Ni at 2.62 Å and 6 Mg (4 at 3.04 and 2 at 3.05 Å)", "Mg2": "8 Ni at 2.64 Å, 4 In at 3.04 Å and 2 Mg at 3.05 Å", "Mg3": "8 Ni at 2.62 Å, 4 Mg at 3.04 Å and 2 In at 3.05 Å", "Ni": "6 Mg (4 at 2.62 and 2 at 2.64 Å), 2 In at 2.64 Å and 6 Ni (1 at 3.02, 4 at 3.04 and 1 at 3.08 Å)", "In": "8 Ni at 2.64 Å and 6 Mg (4 at 3.04 and 2 at 3.05 Å)"}, "lowest_mixture_of_other_formulas": [{"formula": "MgNi2", "space_group": "P6_3/mmc", "share_of_atoms": 0.5, "formation_energy_eV_per_atom": -0.167, "structure_is_from": "the Materials Project"}, {"formula": "MgNiIn", "space_group": "Fddd", "share_of_atoms": 0.375, "formation_energy_eV_per_atom": -0.218, "structure_is_from": "Alexandria"}, {"formula": "Mg2Ni", "space_group": "P6_222", "share_of_atoms": 0.125, "formation_energy_eV_per_atom": -0.123, "structure_is_from": "the Materials Project"}], "energy_above_that_mixture_meV_per_atom": 46}, "structure": {"cell": {"a": 4.293, "c": 6.104}, "sites": [["Mg", "1a", 0, 0, 0], ["Mg", "1b", 0, 0, 0.5], ["Mg", "1c", 0.5, 0.5, 0], ["Ni", "4i", 0, 0.5, 0.2475], ["In", "1d", 0.5, 0.5, 0.5]], "relaxed_in": "r²SCAN", "before_relaxation": {"source": "a calculated one from the Alexandria database", "space_group": "P4/mmm", "cell": {"a": 4.344, "c": 6.137}, "sites": [["Mg", "1a", 0, 0, 0], ["Mg", "1b", 0, 0, 0.5], ["Mg", "1c", 0.5, 0.5, 0], ["Ni", "4i", 0, 0.5, 0.2472], ["In", "1d", 0.5, 0.5, 0.5]]}}, "notes_on_the_results": {"notes": ["The relaxed crystal is itself among the listed phases, one from Alexandria.", "The magnetic order is undecided, since the lowest states are too close to rank with confidence. DFT often gives a metal weak moments that the real one lacks, so this one's may not be real."]}, "run_times": {"relaxation_and_ground_state": ["The learned potential PET-OMat, first guess at the structure, which DFT may not use (8 atoms): 7 s on 4 vCPUs (AMD EPYC).", "r²SCAN single point, 21 runs: from 7 s (8 atoms, 256 k-points, light settings) to 37 s (16 atoms, 128 k-points, spin-polarised, light settings) on 4 vCPUs (AMD EPYC), summing to 7.0 min.", "r²SCAN relaxation (8 atoms, 360 k-points, 6 steps): 19 s on 4 vCPUs (AMD EPYC).", "r²SCAN relaxation, 3 runs (8 atoms, 768 k-points): from 11 s (6 steps) to 24 s (spin-polarised, 7 steps) on 16 vCPUs (AMD EPYC), summing to 47 s.", "r²SCAN single point with band energies (8 atoms, 768 k-points, bands at 193 k-points, spin-polarised): 14 s on 16 vCPUs (AMD EPYC).", "Together these used 46 vCPU-minutes."]}}